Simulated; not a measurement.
{"formula": "Mg5Au6Sn", "space_group": "Cmmm", "property": "orbital make-up of the electronic states", "method": {"name": "r²SCAN, with Löwdin's projections of the states", "program": "our DFT code", "known_error": "In our tests on 61 crystals, our DFT code and VASP agreed within 0.05 eV on a centre and 1 point on a share nine times in ten, but another choice of orbitals often changes a share by 10 to 60% of itself, and typically moves a centre by 0.1 eV, or by 0.3 for an early metal's d and 0.7 for a metal's p."}, "notes": ["Our DFT code projects the states on free atoms' orbitals, made orthogonal by Löwdin's method, and our own script averages over energy, so counts and shares are approximate.", "A shell's centre is the mean energy of the middle 80% of its filled states, over all its element's atoms, and its marks are the means around their 10% and 90% points. Its count includes its share of the bonds, so a formally empty shell has one too.", "Energies are from the Fermi level, and states are counted down to −12 eV, or −17 for Sn 5s and Sn 5p. A shell may have gaps between its marks, so its centre is a mean and needn't be a level. Weight in a distant band can pull a mark far out, and the centre too.", "Densities of states are of both spins, and are converged to about 5%, except beside narrow peaks and in dips. Those at the Fermi level are averaged over about 0.1 eV, so beside a steep edge they take in its tail.", "These states are calculated without spin–orbit coupling, which would split Au 5d and Sn 5p."], "caution": "Some of these results are doubtful; see the notes after them.", "values": {"filled_shells": {"Au 5d": {"electrons_per_atom": 9.8, "centre_eV": -5.12, "lower_mark_eV": -6.2, "upper_mark_eV": -3.9}, "Sn 5s": {"electrons_per_atom": 1.7, "centre_eV": -7.63, "lower_mark_eV": -10.1, "upper_mark_eV": -1.8}, "Sn 5p": {"electrons_per_atom": 3.4, "centre_eV": -3.86, "lower_mark_eV": -7.2, "upper_mark_eV": -0.7}}, "states_at_the_fermi_level_per_eV_per_atom": 0.27, "mean_states_per_eV_per_atom_in_ranges_from_the_fermi_level": {"−1.5 to 0 eV": 0.27, "−0.3 to 0 eV": 0.25, "0 to 0.3 eV": 0.27, "0 to 1.5 eV": 0.28}, "shares_at_the_fermi_level_percent": {"Sn 5p": 12, "Au 5d": 9, "Sn 5s": 3, "the rest": 76}, "states_at_the_fermi_level_per_eV_per_atom_of_its_element": {"Au 5d": 0.05, "Sn 5s": 0.088, "Sn 5p": 0.39}}, "structure": {"cell": {"a": 4.627, "b": 13.988, "c": 6.708}, "sites": [["Mg", "2a", 0, 0, 0], ["Mg", "4i", 0, 0.3328, 0], ["Mg", "4j", 0, 0.3349, 0.5], ["Au", "4l", 0, 0.5, 0.2314], ["Au", "8n", 0, 0.1736, 0.2462], ["Sn", "2d", 0, 0, 0.5]], "relaxed_in": "r²SCAN", "starting_structure": "a calculated one from the Alexandria database"}, "ground_state": {"method": "r²SCAN", "program": "our DFT code", "energy_above_hull_meV_per_atom": 36, "magnetic_order": "none"}, "notes_on_the_results": {"notes": ["Within 1.5 eV of the Fermi level the density of states, per eV and atom and averaged over about 0.1 eV, is highest (0.30) at +1.25 eV. Within 1.5 eV of the Fermi level it is lowest (0.25) at −0.10 eV.", "The rest of the states lies in shells that aren't named, such as most elements' outer s, or in no orbital, as between the atoms. At the Fermi level it is so large that the named shells are a poor description. Most metals' empty p shells aren't projected on, so their neighbours' counts and shares take in part of that weight."]}, "run_times": {"this_property": ["Our DFT code, r²SCAN single point with density of states (12 atoms, 384 k-points, 2,250-point k-mesh for the density of states): 62 s on 16 vCPUs (Intel Xeon)."]}}